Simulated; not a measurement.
{"formula": "BaSrSn6", "space_group": "P-6m2", "property": "relaxed structure and formation energy", "method": {"name": "r²SCAN", "program": "dft", "known_error": "On alloys and other crystals with few anions or none in our tests, it missed measured formation enthalpies by 0.05 eV per atom and volumes by 1.5% on average. Its competing phases and elements may have used any of our builds. Put on one zero, their energies agreed within 0.13 meV per atom in nine of ten, but about one magnetic run in fifty ended in another state."}, "notes": ["A learned potential took the relaxation's first steps, and DFT finished it. No distortion of lower symmetry was looked for, except any that an order of spins or orbitals brings, so the crystal may be unstable against one.", "The values with spin–orbit coupling rest on a further run, with no atom moved. All the others leave it out.", "The hull is built from a list of measured and predicted phases of these elements, in the same method. Most of those were relaxed by a learned potential and then loosely by DFT, which in a few left the potential's cell as it was.", "The states at the Fermi level are averaged over about 0.1 eV.", "A label such as Sn1 counts that element's sites, in the structure's order.", "The formation energy is relative to bcc Ba, fcc Sr (ferromagnetic in r²SCAN, unlike the real metal; the moments lower that metal by about 8 meV per Sr atom) and grey Sn.", "Our list of phases has no other structure of this formula, so none was compared.", "r²SCAN puts grey tin, the reference for Sn, about 0.1 eV per atom too far below white tin, the metal (against the real difference in Mehl et al., arXiv:2010.07168). So a metal's formation energy can be about 0.1 eV too high for each Sn atom, as our fit to measured intermetallics also finds, with a wide scatter. That changes its energy above the hull only where elemental Sn is a competing phase."], "values": {"formation_energy_eV_per_atom": -0.432, "energy_above_hull_meV_per_atom": 56, "cohesive_energy_eV_per_atom": 3.36, "band_gap_eV": 0.0, "states_at_fermi_level_per_eV_per_atom": 0.37, "unenhanced_sommerfeld_coefficient_mJ_per_K2_per_mol_of_atoms": 0.88, "density_g_per_cm3": 6.26, "volume_Å3_per_atom": 31.05, "magnetic_order": "none", "formation_energy_with_spin_orbit_eV_per_atom": -0.432, "band_gap_with_spin_orbit_eV": 0.0, "states_at_fermi_level_with_spin_orbit_per_eV_per_atom": 0.37, "dimensions_of_bonding": 3, "is_polar": false, "nearest_neighbours_Å": {"Sn–Sn": 3.08, "Ba–Sn": 3.63, "Sr–Sn": 3.63}, "neighbours": {"Ba": "12 Sn (6 at 3.63 and 6 at 3.65 Å) [anticuboctahedron]", "Sr": "12 Sn (6 at 3.63 and 6 at 3.65 Å) [anticuboctahedron]", "Sn1": "6 Sn (2 at 3.10 and 4 at 3.25 Å), 2 Sr at 3.63 Å and 2 Ba at 3.65 Å", "Sn2": "6 Sn (2 at 3.08 and 4 at 3.25 Å), 2 Ba at 3.63 Å and 2 Sr at 3.65 Å"}, "lowest_mixture_of_other_formulas": [{"formula": "BaSn2", "space_group": "P-3m1", "share_of_atoms": 0.375, "formation_energy_eV_per_atom": -0.696, "structure_is_from": "the Materials Project"}, {"formula": "SrSn2", "space_group": "P6_3mc", "share_of_atoms": 0.375, "formation_energy_eV_per_atom": -0.604, "structure_is_by_analogy": true}, {"formula": "Sn", "share_of_atoms": 0.25}], "energy_above_that_mixture_meV_per_atom": 56}, "structure": {"cell": {"a": 7.268, "c": 5.43}, "sites": [["Ba", "1a", 0, 0, 0], ["Sr", "1d", "1/3", "2/3", 0.5], ["Sn", "3j", 0.5243, 0.4757, 0], ["Sn", "3k", 0.8081, 0.1919, 0.5]], "relaxed_in": "r²SCAN", "before_relaxation": {"source": "a calculated one from the Alexandria database", "space_group": "P-6m2", "cell": {"a": 7.073, "c": 5.84}, "sites": [["Ba", "1a", 0, 0, 0], ["Sr", "1d", "1/3", "2/3", 0.5], ["Sn", "3j", 0.5229, 0.4771, 0], ["Sn", "3k", 0.8099, 0.1901, 0.5]]}}, "notes_on_the_results": {"notes": ["The relaxed crystal is itself among the listed phases, one from Alexandria.", "No moments survive from a start with parallel spins."]}, "run_times": {"relaxation_and_ground_state": ["The learned potential PET-MAD, first guess at the structure, which DFT may not use (8 atoms): 10 s on 4 vCPUs (Intel Xeon).", "r²SCAN single point, 4 runs (8 atoms): from 14 s (175 k-points, light settings) to 39 s (175 k-points, spin-polarised, light settings) on 4 vCPUs (Intel Xeon), summing to 1.9 min.", "r²SCAN relaxation (8 atoms, 189 k-points, 7 steps): 52 s on 4 vCPUs (Intel Xeon).", "r²SCAN relaxation (8 atoms, 441 k-points, 5 steps): 7 s on 16 vCPUs (AMD EPYC).", "r²SCAN single point with band energies (8 atoms, 252 k-points, bands at 96 k-points): 7 s on 16 vCPUs (AMD EPYC).", "r²SCAN single point with density of states (8 atoms, 96 k-points, 768-point k-mesh for the density of states): 37 s on 4 vCPUs (Intel Xeon).", "r²SCAN+SOC single point with density of states (8 atoms, 96 k-points, 768-point k-mesh for the density of states): 31 s on 16 vCPUs (Intel Xeon).", "Together these used 26 vCPU-minutes."]}}